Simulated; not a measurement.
{"conductor": "ScAl (CsCl type)", "space_group": "Pm-3m (221)", "shape": "a free-standing (111) film with both faces ending in Al", "atoms_in_the_bare_cut's_repeat": "Al3Sc2", "nominal_thickness_nm_at_r²SCAN's_lattice": 0.49, "series": ["The (111) films of ScAl (CsCl type) with both faces ending in Al"], "about": "The ballistic conductance counts the channels that are open along the current, with the atoms at rest. It's the most that this perfect periodic structure could pass, with ideal contacts, and isn't a resistivity: a real line conducts far less once it's longer than a mean free path, and roughness can scatter its surface's states most.", "method": "Plane-wave PAW DFT in VASP, in r²SCAN, PBEsol and RPBE, at 450 eV, with the datasets Al and Sc_sv, about 15 Å of vacuum and no dipole correction. The structure is r²SCAN's, and in PBEsol and RPBE it's scaled evenly to that method's own bulk volume, without being relaxed again. The self-consistent run, which gives the work function, has a Gaussian smearing of 0.06 eV, and k-points that span 60 Å or more. In its fixed potential we took the bands and their slopes at 308 k-points in r²SCAN, on a mesh that is 2 times as fine near the Fermi level. Our own script then continued each level linearly across its cell of that mesh, found the chemical potential at 300 K, and averaged the number of open channels over the electrons' energies. The bulk's values are calculated likewise, along the same direction. The nominal thickness is that of a layer that holds the conductor's atoms at the bulk's mean volume for an atom. The excess energy is at 0 K, over as much of the bulk crystal as its atoms make, with the rest as Al metal. That is a lower bound, as the conductor may form a richer compound before it can stand beside that element. 1 fΩ m² is 10⁻¹⁵ Ω m², and one quantum is 77.5 µS.", "structure_found_by": "It's a flat cut through the crystal. It keeps r²SCAN's bulk lattice along its plane, in the shortest repeat. PBEsol relaxed all its atoms, both as cut and from a shaken start with no symmetry. The shaken one ended no lower, to within 4 meV, so r²SCAN then relaxed the other. Longer repeats and other packings weren't searched, so it needn't be the lowest form, and a real film might reconstruct or break up. r²SCAN's relaxation has 0.1 eV of smearing, and k-points that span 40 Å or more. With those it also tried a start with parallel moments and one with mixed signs. The cell is 0.009 eV lower with moments, so it was relaxed again with them, and the other methods start from those. Each method's final run also started from larger moments, whose state is taken, with no further relaxation, if it's over 3 meV lower. Another magnetic order may be lower still.", "tests": "Our sums gave free electrons' exact conductance within 1% in one, two and three dimensions, but they can miscount at a node or a small gap, usually upwards, unless the mesh there is very fine. Several metals' bulk conductances are within about 1% of those that a second code, our DFT code, gave by another method, and CoSi's and CuAl2's within 3%. A finer mesh moved most tested bulks' by at most about 1%. In seven films, of Cu, Ru, Mo, NiAl, MoP, CoSi and NbAs, a cutoff of 600 eV, 5 Å more vacuum, denser k-points or a finer mesh for the bands moved r²SCAN's conductance by at most 1.1%, its excess energy by 0.4% and its work function by 0.03 eV (0.7%). ", "lab_check": "The conductance hasn't been checked against measurements. The work functions missed our check, on 24 clean faces of ten elements, in films of 1.5 nm or more, against Derry, Kern and Worth's recommended values (as arXiv:1902.07811 quotes them). On average r²SCAN's were 0.28 eV (5.9%) off, PBEsol's 0.20 eV (4.2%) and RPBE's 0.41 eV (8.7%), mostly too low, where our mark was 5%. Their changes between faces were 38 to 43% off, against a mark of 35%, though about 89% had the right sign.", "doubts": ["Some of these results are doubtful; see the notes after them."], "results": {"r²SCAN": {"ballistic_conductance_along": {"[10-1]": {"in_quanta_of_2e2_over_h_per_nm_of_width": 2.64, "per_area_of_the_cross_section_per_fOhm_m2": 0.421, "the_bulk's_per_fOhm_m2": 0.387, "over_the_bulk's": 1.09, "quanta_with_the_chemical_potential_shifted_by_eV": {"-0.2": 2.31, "-0.1": 2.61, "+0.1": 2.91, "+0.2": 3.45}, "percent_in_the_up_spin": 45, "conductivity_over_the_bulk's_if_all_states_had_one_lifetime": 0.704}, "[1-21]": {"in_quanta_of_2e2_over_h_per_nm_of_width": 2.69, "per_area_of_the_cross_section_per_fOhm_m2": 0.428, "the_bulk's_per_fOhm_m2": 0.382, "over_the_bulk's": 1.12, "quanta_with_the_chemical_potential_shifted_by_eV": {"-0.2": 2.3, "-0.1": 2.58, "+0.1": 2.96, "+0.2": 3.45}, "percent_in_the_up_spin": 45, "conductivity_over_the_bulk's_if_all_states_had_one_lifetime": 0.704}}, "density_of_states_at_the_chemical_potential_per_eV_and_atom_of_the_conductor": 0.733, "the_bulk's_density_of_states": 0.358, "work_function_eV": 3.26, "excess_energy_eV_per_atom": 0.802, "excess_energy_per_nominal_surface_J_m2": 1.63, "moments_in_the_atoms'_spheres_muB": {"least": -0.01, "most": 0.16, "sum": 0.37}}, "PBEsol": {"lengths_scaled_by": 0.992, "ballistic_conductance_along": {"[10-1]": {"in_quanta_of_2e2_over_h_per_nm_of_width": 3.46, "per_area_of_the_cross_section_per_fOhm_m2": 0.555, "the_bulk's_per_fOhm_m2": 0.381, "over_the_bulk's": 1.46, "quanta_with_the_chemical_potential_shifted_by_eV": {"-0.2": 1.93, "-0.1": 3.23, "+0.1": 4.18, "+0.2": 2.39}, "conductivity_over_the_bulk's_if_all_states_had_one_lifetime": 0.982}, "[1-21]": {"in_quanta_of_2e2_over_h_per_nm_of_width": 3.48, "per_area_of_the_cross_section_per_fOhm_m2": 0.558, "the_bulk's_per_fOhm_m2": 0.377, "over_the_bulk's": 1.48, "quanta_with_the_chemical_potential_shifted_by_eV": {"-0.2": 1.91, "-0.1": 3.3, "+0.1": 4.16, "+0.2": 2.43}, "conductivity_over_the_bulk's_if_all_states_had_one_lifetime": 0.982}}, "density_of_states_at_the_chemical_potential_per_eV_and_atom_of_the_conductor": 0.967, "the_bulk's_density_of_states": 0.38, "work_function_eV": 3.44, "excess_energy_eV_per_atom": 0.813, "excess_energy_per_nominal_surface_J_m2": 1.68, "moments_in_the_atoms'_spheres_muB": "none"}, "RPBE": {"lengths_scaled_by": 1.011, "ballistic_conductance_along": {"[10-1]": {"in_quanta_of_2e2_over_h_per_nm_of_width": 3.52, "per_area_of_the_cross_section_per_fOhm_m2": 0.554, "the_bulk's_per_fOhm_m2": 0.388, "over_the_bulk's": 1.43, "quanta_with_the_chemical_potential_shifted_by_eV": {"-0.2": 1.83, "-0.1": 3.1, "+0.1": 3.78, "+0.2": 2.19}, "conductivity_over_the_bulk's_if_all_states_had_one_lifetime": 0.862}, "[1-21]": {"in_quanta_of_2e2_over_h_per_nm_of_width": 3.57, "per_area_of_the_cross_section_per_fOhm_m2": 0.561, "the_bulk's_per_fOhm_m2": 0.384, "over_the_bulk's": 1.46, "quanta_with_the_chemical_potential_shifted_by_eV": {"-0.2": 1.8, "-0.1": 3.18, "+0.1": 3.78, "+0.2": 2.22}, "conductivity_over_the_bulk's_if_all_states_had_one_lifetime": 0.862}}, "density_of_states_at_the_chemical_potential_per_eV_and_atom_of_the_conductor": 1.16, "the_bulk's_density_of_states": 0.407, "work_function_eV": 3.24, "excess_energy_eV_per_atom": 0.708, "excess_energy_per_nominal_surface_J_m2": 1.41, "moments_in_the_atoms'_spheres_muB": "none"}}, "agreement_on_the_conductance_per_area": {"[10-1]": {"range_across_methods_as_percent_of_their_mean": 26, "it_is": "above the bulk's in every method"}, "[1-21]": {"range_across_methods_as_percent_of_their_mean": 26, "it_is": "above the bulk's in every method"}}, "inside_the_film": {"about": "In r²SCAN. The shares of the conductance along [10-1] weigh each state by its projections on the atoms' spheres, which favour d orbitals.", "layers": 5, "spacings_of_the_top_layers_in_the_bulk_and_here_A": [[0.974, -0.446], [0.974, 1.601], [0.974, 1.601]], "percent_of_the_conductance_by_layer_from_the_top": [["Al", 6.7], ["Sc", 41.6], ["Al", 3.4], ["Sc", 41.6], ["Al", 6.7]]}, "structure_in_r²SCAN": {"repeat_A": [[4.7708, 0.0, 0.0], [2.3854, 4.1317, 0.0]], "currents'_directions": {"[10-1]": [1.0, 0.0, 0.0], "[1-21]": [0.0, -1.0, 0.0]}, "atoms_A": [["Al", 4.771, 2.754, 8.295], ["Sc", 0.0, 0.0, 7.849], ["Al", 2.385, 1.377, 9.45], ["Sc", 4.771, 2.754, 11.051], ["Al", 0.0, 0.0, 10.605]], "their_moments_muB": [0.03, 0.14, 0.0, 0.14, 0.03]}, "notes_on_the_results": {"doubts": ["An atom moved by 0.8 Å from the ideal cut, so this has partly rebuilt itself, and may no longer have the named faces or the crystal's packing.", "It has moments in r²SCAN, unlike the bulk in these runs. r²SCAN tends to overestimate a metal's moments, so they may be too large or spurious.", "The methods differ by over half on the largest moment, which is part of their spread."]}, "run_times": ["r²SCAN relaxation of a bulk crystal, in VASP, 4 runs (1 to 2 atoms): 12 to 28 s each on 16 vCPUs (AMD EPYC, Intel Xeon).", "r²SCAN bands of a bulk crystal, in VASP (2 atoms): 175 s on 16 vCPUs (Intel Xeon).", "PBEsol relaxation of a bulk crystal, in VASP, 4 runs (1 to 2 atoms): 6 to 12 s each on 16 vCPUs (AMD EPYC, Intel Xeon).", "PBEsol bands of a bulk crystal, in VASP (2 atoms): 83 s on 16 vCPUs (AMD EPYC).", "RPBE relaxation of a bulk crystal, in VASP, 4 runs (1 to 2 atoms): 6 to 14 s each on 16 vCPUs (AMD EPYC, Intel Xeon).", "RPBE bands of a bulk crystal, in VASP (2 atoms): 83 s on 16 vCPUs (Intel Xeon).", "PBEsol relaxation of a film, in VASP, 2 runs (5 atoms): 61 to 200 s each on 16 vCPUs (AMD EPYC).", "r²SCAN relaxation of a film, in VASP, 2 runs (5 atoms): 268 to 557 s each on 16 vCPUs (AMD EPYC, Intel Xeon).", "r²SCAN single point of a film, in VASP, 3 runs (5 atoms): 209 to 409 s each on 16 vCPUs (AMD EPYC, Intel Xeon).", "r²SCAN bands of a film, in VASP (5 atoms): 2,383 s on 16 vCPUs (Intel Xeon).", "r²SCAN single point of a bulk crystal, in VASP, 2 runs (1 to 2 atoms): 20 to 54 s each on 16 vCPUs (AMD EPYC).", "PBEsol bands of a film, in VASP (5 atoms): 829 s on 16 vCPUs (AMD EPYC).", "PBEsol single point of a film, in VASP (5 atoms): 86 s on 16 vCPUs (AMD EPYC).", "PBEsol single point of a bulk crystal, in VASP, 2 runs (1 to 2 atoms): 5 to 31 s each on 16 vCPUs (AMD EPYC).", "RPBE bands of a film, in VASP (5 atoms): 785 s on 16 vCPUs (Intel Xeon).", "RPBE single point of a film, in VASP (5 atoms): 135 s on 16 vCPUs (Intel Xeon).", "RPBE single point of a bulk crystal, in VASP, 2 runs (1 to 2 atoms): 18 to 37 s each on 16 vCPUs (AMD EPYC, Intel Xeon)."]}